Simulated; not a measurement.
{"formula": "Ca3Sn2", "space_group": "P4/mbm", "property": "orbital make-up of the electronic states", "method": {"name": "r²SCAN, with Löwdin's projections of the states", "program": "our DFT code", "known_error": "In our tests on 61 crystals, our DFT code and VASP agreed within 0.05 eV on a centre and 1 point on a share nine times in ten, but another choice of orbitals often changes a share by 10 to 60% of itself, and typically moves a centre by 0.1 eV, or by 0.3 for an early metal's d and 0.7 for a metal's p."}, "notes": ["Our DFT code projects the states on free atoms' orbitals, made orthogonal by Löwdin's method, and our own script averages over energy, so counts and shares are approximate.", "A shell's centre is the mean energy of the middle 80% of its filled states, over all its element's atoms, and its marks are the means around their 10% and 90% points. Its count includes its share of the bonds, so a formally empty shell has one too.", "Energies are from the Fermi level, and states are counted down to −17 eV. A shell may have gaps between its marks, so its centre is a mean and needn't be a level. Weight in a distant band can pull a mark far out, and the centre too.", "Densities of states are of both spins, and are converged to about 5%, except beside narrow peaks and in dips. Those at the Fermi level are averaged over about 0.1 eV, so beside a steep edge they take in its tail.", "The rest of the states lies in shells that aren't named, such as most elements' outer s, or in no orbital, as between the atoms. Most metals' empty p shells aren't projected on, so their neighbours' counts and shares take in part of that weight.", "The empty d shell of Ca is projected on for the shares, and not for the counts.", "The d shell of Ca is wide enough to take in part of the neighbours' states, so its weight at the Fermi level can be too high.", "These states are calculated without spin–orbit coupling, which would split Sn 5p."], "caution": "The crystal's structure or ground state is in some doubt; see the notes after the results.", "structure": {"cell": {"a": 8.282, "c": 4.592}, "sites": [["Ca", "2a", 0, 0, 0], ["Ca", "4h", 0.1698, 0.6698, 0.5], ["Sn", "4g", 0.3757, 0.8757, 0]], "relaxed_in": "r²SCAN", "starting_structure": "a calculated one from the Alexandria database"}, "values": {"filled_shells": {"Sn 5s": {"electrons_per_atom": 1.7, "centre_eV": -7.06, "lower_mark_eV": -8.3, "upper_mark_eV": -4.3}, "Sn 5p": {"electrons_per_atom": 3.9, "centre_eV": -1.66, "lower_mark_eV": -3.6, "upper_mark_eV": -0.5}}, "states_at_the_fermi_level_per_eV_per_atom": 0.44, "mean_states_per_eV_per_atom_in_ranges_from_the_fermi_level": {"−1.5 to 0 eV": 0.66, "−0.3 to 0 eV": 0.48, "0 to 0.3 eV": 0.36, "0 to 1.5 eV": 0.58}, "shares_at_the_fermi_level_percent": {"Ca 3d": 53, "Sn 5p": 31, "Sn 5s": 1, "the rest": 15}, "states_at_the_fermi_level_per_eV_per_atom_of_its_element": {"Ca 3d": 0.39, "Sn 5s": 0.006, "Sn 5p": 0.34}}, "ground_state": {"method": "r²SCAN", "program": "our DFT code", "energy_above_hull_meV_per_atom": 59, "magnetic_order": "ferromagnetic", "kind_of_order_is_decided_in_this_method": false}, "notes_on_the_results": {"notes": ["Within 1.5 eV of the Fermi level the density of states, per eV and atom and averaged over about 0.1 eV, is highest (1.05) at +1.15 eV. Within 1.5 eV of the Fermi level it is lowest (0.32) at +0.35 eV.", "The remaining notes are on the crystal's structure and ground state.", "Another structure of this formula, one built by analogy with a form of Ba₃Sn₂, in space group P4_32_12, lies 29 meV per atom below the crystal.", "DFT often gives a metal weak moments that the real one lacks, so this one's may not be real."]}, "run_times": {"this_property": ["Our DFT code, r²SCAN single point with density of states, 2 runs (10 atoms, 200 k-points, 896-point k-mesh for the density of states, spin-polarised): 37 to 64 s each on 16 vCPUs.", "Of these, the runs added for the analysis of the shells (methods run: r²SCAN) used 9.9 vCPU-minutes.", "Of these, the runs added for the analysis of the Fermi level (methods run: r²SCAN) used 17 vCPU-minutes.", "A calculation may also rest on runs that weren't added for it."]}}